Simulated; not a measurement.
{"formula": "Pd5SnBi", "space_group": "P4/mmm", "property": "relaxed structure and formation energy", "method": {"name": "r²SCAN", "program": "dft", "known_error": "On alloys and other crystals with few anions or none in our tests, it missed measured formation enthalpies by 0.05 eV per atom and volumes by 1.5% on average. Its competing phases and elements may have used any of our builds. Put on one zero, their energies agreed within 0.13 meV per atom in nine of ten, but about one magnetic run in fifty ended in another state."}, "notes": ["A learned potential took the relaxation's first steps, and DFT finished it. No distortion of lower symmetry was looked for, except any that an order of spins or orbitals brings, so the crystal may be unstable against one.", "The values with spin–orbit coupling rest on a further run, with no atom moved. All the others leave it out. In our tests on four compounds of Pb, formation energies lay 0.12 eV per atom below measured enthalpies on average without the coupling, and 0.03 below with it.", "The hull is built from a list of measured and predicted phases of these elements, in the same method. Most of those were relaxed by a learned potential and then loosely by DFT, which in a few left the potential's cell as it was.", "In our tests the cohesive energies of 22 transition metals missed by 0.4 eV per atom on average, and a compound carries its elements' errors in proportion.", "Without spin–orbit coupling, which lowers free atoms of Tl, Pb, Bi and Po, the cohesive energy is too high.", "The states at the Fermi level are averaged over about 0.1 eV.", "A label such as Pd1 counts that element's sites, in the structure's order.", "The formation energy is relative to fcc Pd (ferromagnetic in r²SCAN, unlike the real metal; the moments lower that metal by about 10 meV per Pd atom), grey Sn and rhombohedral Bi.", "r²SCAN puts grey tin, the reference for Sn, about 0.1 eV per atom too far below white tin, the metal (against the real difference in Mehl et al., arXiv:2010.07168). So a metal's formation energy can be about 0.1 eV too high for each Sn atom, as our fit to measured intermetallics also finds, with a wide scatter. That changes its energy above the hull only where elemental Sn is a competing phase."], "structure": {"cell": {"a": 4.105, "c": 7.475}, "sites": [["Pd", "1a", 0, 0, 0], ["Pd", "4i", 0, 0.5, 0.2748], ["Sn", "1b", 0, 0, 0.5], ["Bi", "1c", 0.5, 0.5, 0]], "relaxed_in": "r²SCAN", "before_relaxation": {"source": "a calculated one from the Alexandria database", "space_group": "P4/mmm", "cell": {"a": 4.142, "c": 7.55}, "sites": [["Pd", "1a", 0, 0, 0], ["Pd", "4i", 0, 0.5, 0.275], ["Sn", "1b", 0, 0, 0.5], ["Bi", "1c", 0.5, 0.5, 0]]}}, "values": {"formation_energy_eV_per_atom": -0.332, "energy_above_hull_meV_per_atom": 67, "cohesive_energy_eV_per_atom": 4.05, "band_gap_eV": 0.0, "states_at_fermi_level_per_eV_per_atom": 0.4, "unenhanced_sommerfeld_coefficient_mJ_per_K2_per_mol_of_atoms": 0.95, "density_g_per_cm3": 11.34, "volume_Å3_per_atom": 17.99, "magnetic_order": "none", "formation_energy_with_spin_orbit_eV_per_atom": -0.298, "band_gap_with_spin_orbit_eV": 0.0, "states_at_fermi_level_with_spin_orbit_per_eV_per_atom": 0.42, "dimensions_of_bonding": 3, "is_polar": false, "nearest_neighbours_Å": {"Pd–Sn": 2.65, "Pd–Bi": 2.9}, "neighbours": {"Pd1": "4 Bi at 2.90 Å and 8 Pd at 2.90 Å [cuboctahedron]", "Pd2": "2 Sn at 2.65 Å, 7 Pd (6 at 2.90 and 1 at 3.37 Å) and 2 Bi at 2.90 Å", "Sn": "8 Pd at 2.65 Å [cube]", "Bi": "12 Pd at 2.90 Å [cuboctahedron]"}, "lowest_mixture_of_other_formulas": [{"formula": "Pd3Sn", "space_group": "Pm-3m", "share_of_atoms": 0.571, "formation_energy_eV_per_atom": -0.5, "structure_is_from": "the Materials Project"}, {"formula": "Pd5Bi2", "space_group": "C2/m", "share_of_atoms": 0.333, "formation_energy_eV_per_atom": -0.256, "structure_is_from": "the Materials Project"}, {"formula": "PdBi", "space_group": "P6_3/mmc", "share_of_atoms": 0.095, "formation_energy_eV_per_atom": -0.298, "structure_is_from": "the Materials Project"}], "energy_above_that_mixture_meV_per_atom": 67}, "notes_on_the_results": {"notes": ["Another structure of this formula, one built by analogy with a form of Pd₅SnP, in space group P4/mmm too but with its atoms arranged differently, lies 33 meV per atom below the crystal. That structure has a formation energy of −0.365 eV per atom and 18.0 Å³ per atom, and is listed with 7 atoms in its primitive cell. On its own mesh of k-points, that structure's gap is zero in r²SCAN.", "No lower state came from starting with parallel spins."]}, "run_times": {"relaxation_and_ground_state": ["The learned potential PET-MAD, first guess at the structure, which DFT may not use (7 atoms): 9 s on 4 vCPUs (AMD EPYC).", "r²SCAN single point, 5 runs (7 atoms): from 9 s (294 k-points, light settings) to 23 s (720 k-points) on 4 vCPUs (Intel Xeon), summing to 72 s.", "r²SCAN relaxation (7 atoms, 294 k-points, 5 steps): 16 s on 4 vCPUs (Intel Xeon).", "r²SCAN single point with band energies (7 atoms, 384 k-points, bands at 160 k-points): 18 s on 4 vCPUs (Intel Xeon).", "r²SCAN single point with density of states (7 atoms, 144 k-points, 1,152-point k-mesh for the density of states): 14 s on 4 vCPUs (Intel Xeon).", "r²SCAN+SOC single point with density of states (7 atoms, 144 k-points, 1,152-point k-mesh for the density of states): 10 s on 16 vCPUs (AMD EPYC).", "Together these used 11 vCPU-minutes."]}}